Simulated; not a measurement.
{"formula": "BaPr2NiO5", "space_group": "Immm", "property": "refractive index and optical absorption", "method": {"name": "r²SCAN+U by independent particles, moved to HSE06's gap, without excitons, local fields, phonons or spin–orbit coupling", "program": "our DFT code", "known_error": "We have no test on magnets or with 4f electrons held in the core, and in our tests on 54 other crystals with direct gaps over 1.2 eV, it missed the refractive index measured below the gap by 3% on average."}, "notes": ["In a magnet one shift for all transitions is crude, and those within an ion's own shell, which colour many such crystals, are missing. The 4f electrons of Pr are held in the core, so every transition from or to them is missing, and the real crystal can absorb light below these onsets.", "The onsets share the error of HSE06's gap. In our tests on 44 magnetic insulators of 3d metals, HSE06 missed the measured gap, mostly an edge of absorption, by 0.7 eV on average, and was usually too wide.", "The remaining notes are on the crystal's structure and ground state.", "Pr is calculated as trivalent, with its 4f electrons held in the core, so their moment and levels are left out. Its PAW file is pslibrary's, regenerated with an added f projector that was set by agreement with VASP.", "Pr's filled 4f level can really lie above the anions' bands, and narrow the gap greatly.", "In our tests on oxides of divalent Mn or Ni, the gap in r²SCAN with a U was mostly too narrow, by up to 1.8 eV.", "r²SCAN+U can choose the wrong magnetic order, or give one to a crystal that really has none."], "structure": {"cell": {"a": 3.854, "b": 5.985, "c": 11.832}, "sites": [["Ba", "2a", 0, 0, 0], ["Pr", "4j", 0.5, 0, 0.2976], ["Ni", "2c", 0.5, 0.5, 0], ["O", "2d", 0.5, 0, 0.5], ["O", "8l", 0, 0.2418, 0.3571]], "relaxed_in": "r²SCAN+U (U = 2.4 eV on Ni)", "starting_structure": "a measured one from the Crystallography Open Database"}, "values": {"refractive_index_at_long_wavelengths": 2.06, "electronic_permittivity": 4.24, "refractive_index_at_589_nm": 2.11, "refractive_index_at_589_nm_by_polarisation": {"along a": 2.1, "along b": 2.08, "along c": 2.13}, "birefringence_at_long_wavelengths": 0.045, "birefringence_at_589_nm": 0.049, "abbe_number": 31, "onset_of_direct_absorption_at_1_per_μm_eV": 4.31, "onset_above_band_gap_eV": 0.82, "onset_of_direct_absorption_at_10_per_μm_eV": 4.97, "direct_absorption_at_589_nm_per_μm": 0, "efficiency_of_an_ideal_solar_cell_0.5_μm_thick_by_direct_absorption_percent": 0.1}, "ground_state": {"method": "r²SCAN+U", "program": "our DFT code", "energy_above_hull_meV_per_atom": 0, "magnetic_order_without_4f_moments": "antiferromagnetic"}, "notes_on_the_results": {"notes": ["Every transition is moved up by 0.92 eV, which makes the least direct gap 3.67 eV, as in HSE06. The band gap in HSE06 is 3.49 eV, and without phonons nothing is absorbed between the two.", "The transition across r²SCAN+U's least direct gap is weak: its Kane energy 2|p|²/m is 0.01 eV, as a mean over polarisations (0.04 along a, 0.00 along b and 0.00 along c). No transition at that point up to 3.0 eV higher has a mean Kane energy of 1 eV.", "Direct absorption that is under 1 per μm, but can still matter in a thick piece, begins at the least direct gap of 3.67 eV.", "Some polarisation reaches 1 per μm at 3.89 eV, and at 4.41 eV all of them do, a spread of 0.52 eV. By axis, it is first reached at 3.89 eV along a, 4.35 eV along b and 4.41 eV along c.", "Up to 11 eV, the mean ε₂, smoothed, has a peak of 6.4 at 8.6 eV."]}, "run_times": {"this_property": ["Our DFT code, HSE06 single point with band energies (18 atoms, 3×3×3 k-mesh, bands at 7 k-points, spin-polarised): 4.3 min on 16 vCPUs (AMD EPYC).", "Our DFT code, r²SCAN+U single point with independent-particle optics, 2 runs (18 atoms, 160 k-points, spin-polarised): 2.2 min (1 k-point for the optics, 70 empty bands) and 27 min (98 empty bands) on 4 vCPUs.", "Together these used 3.1 vCPU-hours."]}}